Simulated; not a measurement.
{"formula": "CaAgZn3", "space_group": "I4mm", "property": "plasma frequency and Fermi velocity", "method": {"name": "r²SCAN", "program": "The DFT code and BoltzTraP2 26.3.1", "known_error": "In our tests on 28 metals, its plasma frequencies missed the measured ones by 13% in the median and were mostly too high, most of all in the magnets Fe and FeSn, at 1.7 and 2.6 times the measured."}, "notes": ["BoltzTraP2 interpolated the bands from 1237 irreducible k-points. The sums over the Fermi surface are at 300 K, without spin–orbit coupling. The plasma frequency is Drude's, unscreened. All electrons are taken to have one mean free path λ, which isn't calculated. Correlations that make electrons heavier are left out."], "structure": {"cell": {"a": 4.172, "c": 11.164}, "sites": [["Ca", "2a", 0, 0, 0], ["Ag", "2a", 0, 0, 0.3853], ["Zn", "2a", 0, 0, 0.6146], ["Zn", "4b", 0, 0.5, 0.2424]], "relaxed_in": "r²SCAN", "starting_structure": "a calculated one from the Alexandria database"}, "values": {"plasma_frequency_eV": 6.8, "rms_fermi_velocity_1e5_m_per_s": 8.51, "resistivity_times_mean_free_path_1e-16_ohm_m2": 9.65, "lowest_plasma_frequency_eV": 6.0, "highest_plasma_frequency_eV": 7.17, "resistivity_times_mean_free_path_along_best_axis_1e-16_ohm_m2": 8.56, "resistivity_times_mean_free_path_along_worst_axis_1e-16_ohm_m2": 12.9}, "ground_state": {"method": "r²SCAN", "program": "dft", "energy_above_hull_meV_per_atom": 55, "magnetic_order": "none"}, "notes_on_the_results": {"notes": ["The plasma frequency is 7.17 eV in the ab plane and 6.00 along c, with a root mean square of 6.80. On their own k-mesh, these sums have 0.47 states per eV and atom at the Fermi level.", "The resistivity times λ is 8.56 × 10⁻¹⁶ Ω m² in the ab plane and 12.9 along c, with a harmonic mean of 9.65."]}, "run_times": {"this_property": ["r²SCAN single point with band energies, 5 runs (5 atoms, 512 k-points): from 22 s (bands at 89 k-points) to 49 s (bands at 320 k-points) on 4 vCPUs (Intel Xeon), summing to 2.8 min.", "r²SCAN single point with band energies, 2 runs (5 atoms, 512 k-points): 9 s (bands at 1,237 k-points) and 13 s (bands at 525 k-points) on 16 vCPUs.", "BoltzTraP2, band interpolation and Boltzmann transport, 4 runs (5 atoms, 5 bands): from 12 s (89 irreducible k-points) to 22 s (1,237 irreducible k-points) on 4 vCPUs (AMD EPYC), summing to 59 s.", "Together these used 21 vCPU-minutes."]}}